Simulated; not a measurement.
{"formula": "LiAgPd2F8", "space_group": "Cmmm", "property": "relaxed structure and formation energy", "method": {"name": "r²SCAN", "program": "dft", "known_error": "On oxides and halides in our tests, it missed measured formation enthalpies by 0.07 eV per atom and volumes by 1% on average. Its competing phases and elements may have used any of our builds. Put on one zero, their energies agreed within 0.13 meV per atom in nine of ten, but about one magnetic run in fifty ended in another state."}, "notes": ["A learned potential took the relaxation's first steps, and DFT finished it. No distortion of lower symmetry was looked for, except any that an order of spins or orbitals brings, so the crystal may be unstable against one.", "The hull is built from a list of measured and predicted phases of these elements, in the same method. Most of those were relaxed by a learned potential and then loosely by DFT, which in a few left the potential's cell as it was.", "In our tests the cohesive energies of 22 transition metals missed by 0.4 eV per atom on average, and a compound carries its elements' errors in proportion.", "A label such as F1 counts that element's sites, in the structure's order.", "The formation energy is relative to bcc Li, fcc Ag, fcc Pd (ferromagnetic in r²SCAN, unlike the real metal; the moments lower that metal by about 10 meV per Pd atom) and F₂ molecules.", "Our list of phases has no other structure of this formula, so none was compared.", "r²SCAN can choose the wrong magnetic order, or give one to a crystal that really has none."], "caution": "Some of these results are doubtful; see the notes after them.", "values": {"formation_energy_eV_per_atom": -1.706, "energy_above_hull_meV_per_atom": 46, "cohesive_energy_eV_per_atom": 3.35, "band_gap_eV": 0.26, "gap_is_direct": false, "least_direct_gap_eV": 0.3, "density_g_per_cm3": 5.05, "volume_Å3_per_atom": 13.14, "magnetic_order": "antiferromagnetic", "kind_of_order_is_decided_in_this_method": true, "net_moment_μB_per_formula_unit": 0.0, "dimensions_of_bonding": 3, "is_polar": false, "nearest_neighbours_Å": {"Pd–F": 1.94, "Li–F": 2.09, "Ag–F": 2.29}, "neighbours": {"Li": "6 F (4 at 2.09 and 2 at 2.19 Å) [LiF₆ octahedron, angles 84 to 96°]", "Ag": "6 F at 2.29 Å [AgF₆ octahedron, angles 75 to 105°]", "Pd": "6 F (2 at 1.94, 2 at 2.09 and 2 at 2.12 Å) [PdF₆ octahedron, angles 70 to 106°]", "F1": "2 Pd at 2.09 Å and 1 Li at 2.19 Å", "F2": "2 Pd at 2.12 Å and 1 Ag at 2.29 Å", "F3": "1 Pd at 1.94 Å, 1 Li at 2.09 Å and 1 Ag at 2.29 Å"}, "shortest_distances_of_other_pairs_Å": {"Pd–Pd": 3.24, "Li–Ag": 3.36, "Li–Pd": 3.71, "Ag–Pd": 3.77}, "lowest_mixture_of_other_formulas": [{"formula": "Ag2PdF6", "space_group": "P4_2/mnm", "share_of_atoms": 0.375, "formation_energy_eV_per_atom": -1.435, "structure_is_from": "OQMD"}, {"formula": "Li2PdF6", "space_group": "P4_2/mnm", "share_of_atoms": 0.375, "formation_energy_eV_per_atom": -2.296, "structure_is_from": "the Materials Project"}, {"formula": "PdF2", "space_group": "Pa-3", "share_of_atoms": 0.25, "formation_energy_eV_per_atom": -1.412, "structure_is_from": "the Materials Project"}], "energy_above_that_mixture_meV_per_atom": 46}, "structure": {"cell": {"a": 6.685, "b": 7.022, "c": 6.72}, "sites": [["Li", "2a", 0, 0, 0], ["Ag", "2d", 0, 0, 0.5], ["Pd", "4l", 0, 0.5, 0.241], ["F", "4i", 0, 0.3114, 0], ["F", "4j", 0, 0.3264, 0.5], ["F", "8o", 0.2094, 0, 0.2306]], "relaxed_in": "r²SCAN", "before_relaxation": {"source": "a calculated one from the Alexandria database", "space_group": "Cmmm", "cell": {"a": 6.792, "b": 7.106, "c": 6.891}, "sites": [["Li", "2a", 0, 0, 0], ["Ag", "2d", 0, 0, 0.5], ["Pd", "4l", 0, 0.5, 0.2429], ["F", "4i", 0, 0.319, 0], ["F", "4j", 0, 0.3312, 0.5], ["F", "8o", 0.2085, 0, 0.2328]]}}, "notes_on_the_results": {"notes": ["Through its 6 F, Li shares edges with 2 Ag, and corners with 8 Pd. Through its 6 F, Ag shares edges with 2 Li, and corners with 8 Pd. Through its 6 F, Pd shares edges with 2 Pd, and corners with 4 Li and 4 Ag.", "The PdF₂ in the mixture lies 2 meV per atom below its usual form, which is in space group P4_2/mnm (COD 2310524).", "The band gap is indirect, from the zone-boundary point k = (0.5, 0.5, 0) to the zone-boundary point k = (0, 1, 0). The least direct gap lies at the zone-boundary point k = (0, 1, 0). Here k is in the reciprocal axes of the conventional cell.", "Without a U, the gap in r²SCAN of a compound with moments on an open d shell can be several times too narrow."]}, "run_times": {"relaxation_and_ground_state": ["The learned potential PET-MAD, first guess at the structure, which DFT may not use (12 atoms): 9 s on 4 vCPUs (AMD EPYC).", "r²SCAN single point, 10 runs: from 10 s (12 atoms, 108 k-points, light settings) to 68 s (12 atoms, 256 k-points, spin-polarised) on 4 vCPUs (Intel Xeon), summing to 4.2 min.", "r²SCAN single point, 7 runs (spin-polarised): from 4 s (24 atoms, 72 k-points, light settings) to 18 s (24 atoms, 64 k-points, light settings) on 16 vCPUs, summing to 62 s.", "r²SCAN relaxation, 2 runs (12 atoms, spin-polarised): 8 s (108 k-points, 7 steps) and 18 s (256 k-points, 6 steps) on 16 vCPUs.", "r²SCAN single point with band energies, 2 runs (12 atoms, 256 k-points, spin-polarised): 6 s (bands at 9 k-points) and 42 s (bands at 145 k-points) on 16 vCPUs.", "Together these used 54 vCPU-minutes."]}}